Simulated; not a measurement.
{"formula": "K2HgAcF8", "space_group": "P-1", "property": "effective masses", "method": {"name": "r²SCAN without spin–orbit coupling or phonons, as the bare bands' conductivity masses, averaged over each edge's carriers at 300 K", "program": "The DFT code and BoltzTraP2 26.3.1"}, "notes": ["A carrier's mass is the harmonic mean over directions.", "The distance to the next band is the least at one k-point, among the states within 0.1 eV of the edge.", "A density-of-states mass is that of one band with both spins which would hold as many carriers.", "Spin–orbit coupling on its heavy atoms can change the masses markedly.", "The moments are held in their order, which a real crystal may have lost at 300 K. Another order, even of nearly the same energy, can halve or double a heavy mass.", "Values are capped at 50 mₑ. A heavier mass is only rough, and the interpolation's noise can make it far too light.", "Coordinates of k are in the reciprocal axes of the conventional cell.", "The remaining notes are on the crystal's structure and ground state.", "r²SCAN can choose the wrong magnetic order, or give one to a crystal that really has none."], "caution": "Some of these results are doubtful; see the notes after them.", "values": {"electron_mass_mₑ": 26, "electron_masses_by_direction_mₑ": {"at 10° from c": 15, "at 10° from the normal to the bc plane": 24, "at 4° from b": "over 50"}, "electron_density_of_states_mass_mₑ": 10, "effective_density_of_conduction_states_at_300_K_per_cm3": 8.5e+20, "conduction_bottom_at": "zone-boundary point k = (0.5, 0.5, 0)", "distance_to_the_next_conduction_band_of_its_spin_eV": 3.92, "distance_to_the_conduction_bottom_of_the_other_spin_eV": 3.73, "hole_mass_mₑ": 38, "hole_masses_by_direction_mₑ": {"at 2° from [10−1]": 19, "at 25° from a": 44, "at 2° from the normal to the ac plane": "over 50"}, "hole_density_of_states_mass_mₑ": 13, "effective_density_of_valence_states_at_300_K_per_cm3": 1.1e+21, "valence_top_at": "zone-boundary point k = (0, 0.5, 0.5)", "distance_to_the_next_valence_band_of_its_spin_eV": 0.24, "distance_to_the_valence_top_of_the_other_spin_eV": 0.16}, "structure": {"cell": {"a": 4.192, "b": 6.113, "c": 8.149, "alpha": 86.65, "beta": 89.5, "gamma": 85.95}, "sites": [["K", "2i", 0.4998, 0.5012, 0.761], ["Hg", "1a", 0, 0, 0], ["Ac", "1b", 0, 0, 0.5], ["F", "2i", 0.0321, 0.241, 0.2535], ["F", "2i", 0.0461, 0.1963, 0.7783], ["F", "2i", 0.4128, 0.7984, 0.9876], ["F", "2i", 0.4901, 0.2266, 0.5184]], "relaxed_in": "r²SCAN", "starting_structure": "a calculated one from the Alexandria database"}, "ground_state": {"method": "r²SCAN", "program": "dft", "energy_above_hull_meV_per_atom": 53, "magnetic_order": "ferromagnetic", "kind_of_order_is_decided_in_this_method": false}, "notes_on_the_results": {"notes": ["Electrons, whose edge lies at the zone-boundary point k = (0.5, 0.5, 0): 14.6 mₑ at 10° from c, 23.7 at 10° from the normal to the bc plane and 180 at 4° from b, with a harmonic mean of 25.8. Their density-of-states mass, that of one band with both spins which would hold as many carriers as all their valleys do, is 10.5 mₑ. At the edge's own wavevector, the next band of its spin lies 5.61 eV higher. Among the states within 0.1 eV of the edge, that vertical distance falls to about 3.92 eV. The other spin's edge lies about 3.73 eV higher.", "Holes, whose edge lies at the zone-boundary point k = (0, 0.5, 0.5): 19.4 mₑ at 2° from [10−1], 43.8 at 25° from a and 200 at 2° from the normal to the ac plane, with a harmonic mean of 37.8. Their density-of-states mass, that of one band with both spins which would hold as many carriers as all their valleys do, is 12.5 mₑ. At the edge's own wavevector, the next band of its spin lies 0.30 eV lower. Among the states within 0.1 eV of the edge, that vertical distance falls to about 0.24 eV. The other spin's edge lies about 0.16 eV lower.", "HSE06 puts the valence top at zone-boundary point k = (0.5, 0.5, 0.5), so the holes' masses may differ from these.", "The gap of these bands, 0.91 eV, is well under HSE06's, 2.17, so their edges may be other states than the real ones, or have other shapes.", "The remaining notes are on the crystal's structure and ground state.", "The magnetic order is undecided, since the lowest states are too close to rank with confidence.", "At its size, the gap in r²SCAN is typically 20 to 40% too narrow, by our tests, and can be under half the real one."], "on_the_method": {"known_error": "We have no test on magnets or on bands as narrow as its electrons' and holes', whose masses depend strongly on the functional, and whose real carriers often hop as small polarons."}}, "run_times": {"this_property": ["r²SCAN single point with band energies, 4 runs (12 atoms, 192 k-points, spin-polarised): from 67 s (bands at 320 k-points) to 1.8 min (bands at 243 k-points) on 16 vCPUs (Intel Xeon), summing to 5.7 min.", "BoltzTraP2, band interpolation and Boltzmann transport (12 atoms, 9 bands, 344 irreducible k-points): 4 s on 4 vCPUs (AMD EPYC).", "Together these used 91 vCPU-minutes."]}}